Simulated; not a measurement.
{"formula": "ScOCl", "space_group": "Pmmn", "property": "doping limits", "method": {"name": "r²SCAN+rVV10 supercells of the charged native defects, at one k-point, corrected for their size, and set against HSE06's band edges", "program": "VASP 6.6.1, with our DFT code for the band edges and the permittivity, and pydefect 0.10.1 for the correction", "known_error": "Where two crystals' limits differed by 0.75 eV or more, the one with the lower value had reached the higher measured carrier density in 26 of 26 p-type pairs, mostly against three oxides, and 36 of 47 n-type ones, and in wide gaps the limits can be too hopeful by 0.7 eV or more."}, "notes": ["The limits are from vacancies of Sc, O and Cl; interstitial Sc, O and Cl; the antisites O on Sc, Cl on O, Cl on Sc, Sc on O, Sc on Cl and O on Cl. Net charges are in brackets, with any spin. With its electrons paired, each is taken at its usual charges, or, if it has none, at growing charges of both signs, up to one that is too great for it, and beyond 4 only as far as its ions' full charges lead. Unpaired electrons are tried where one of those states has a level for them. A listed state needn't be the defect's stable one anywhere in the gap, and at a high charge may include carriers that the host traps beside it. The supercell has 48 atoms, and its images lie 10.5 Å apart. There, at one mean-value k-point, away from Γ, VASP relaxed 86 defect structures with PBEsol, and then, with r²SCAN+rVV10, each defect's best at each charge that it held. A relaxation stops, often at its first step in the second functional, once it is predicted to gain under 4 meV more in the first or 8 meV in the second, and that gain is counted. One that runs out of steps may have up to 50 meV left. The size correction (after Kumagai and Oba) uses a static permittivity of 4.5 to 12.5 by axis.", "A limit is the Fermi level at which the first of these native defects costs nothing, and says nothing of whether a dopant dissolves or is shallow. The growth may be as rich in Cl as the element is at 0 K, and isn't limited by the hot gas.", "The remaining notes are on the crystal's structure and ground state.", "The gap in r²SCAN+rVV10 is typically 20 to 30% too narrow, by our tests."], "caution": "Some of these results are doubtful; see the notes after them.", "structure": {"origin_choice": 2, "cell": {"a": 3.46, "b": 3.941, "c": 8.097}, "sites": [["Sc", "2a", 0.25, 0.25, 0.1162], ["O", "2b", 0.25, 0.75, 0.0384], ["Cl", "2b", 0.25, 0.75, 0.6606]], "relaxed_in": "r²SCAN+rVV10", "starting_structure": "a calculated one from the Materials Cloud three-dimensional crystals database, as copied in the data set Massive Atomic Diversity"}, "values": {"host_band_gap_eV": 6.0, "p_type_limit_above_valence_band_eV": 0.86, "n_type_limit_below_conduction_band_eV": -0.31, "growth_for_these_limits": "the best for each doping", "are_only_lower_bounds": true}, "ground_state": {"method": "r²SCAN+rVV10", "program": "our DFT code", "energy_above_hull_meV_per_atom": 18, "magnetic_order": "none"}, "notes_on_the_results": {"notes": ["Aligned by the mean electrostatic potential, HSE06's valence-band top lies 0.55 eV below r²SCAN+rVV10's, and its conduction-band bottom 0.63 eV above r²SCAN+rVV10's, whose gap is 4.81 eV with the supercell's settings. The chemical potentials are bounded by the crystal's competing phases, calculated in our DFT code with r²SCAN+rVV10 at 0 K, and by O₂ at 1000 K and 1 bar, with free energies from CODATA and the NIST-JANAF tables. Any lower form of its own formula is ignored.", "p-type limit: 0.86 eV, counted from the valence-band top into the gap. With the Fermi level there, interstitial Sc (3+) costs nothing. This is in the growth that favours p-type doping most, with chemical potentials, counted from the elements at 0 K, of −8.30 eV for Sc, −1.10 eV for O and −0.58 eV for Cl, in equilibrium with O₂ gas at 1000 K and 1 bar and solid ScCl₃ from the Materials Project.", "In that growth, with the Fermi level at the valence-band top, the formation energies, in the order in which the donors would pin it, are −2.57 eV for interstitial Sc (3+), −0.44 eV for the Cl vacancy (+), −1.56 eV for Sc on Cl (4+), −0.61 eV for the O vacancy (2+), −0.18 eV for Cl on O (+), −0.29 eV for Sc on O (5+), −0.04 eV for interstitial Cl (+), 0.62 eV for Sc on O (4+, spin 1/2), 0.53 eV for interstitial Sc (2+, spin 1/2), 1.29 eV for Sc on Cl (3+, spin 1/2), 3.71 eV for Cl on Sc (4+), 3.10 eV for Sc on O (3+, spin 1), 3.15 eV for Cl on Sc (2+), 4.83 eV for O on Sc (3+), 4.12 eV for Sc on Cl (2+), 2.15 eV for the O vacancy (+, spin 1/2), 4.90 eV for O on Sc (2+, spin 1/2), 6.09 eV for Sc on O (2+, spin 1/2), 4.41 eV for Cl on Sc (+, spin 1/2), 5.79 eV for O on Sc (+, spin 1), 8.25 eV for Sc on Cl (+, spin 1/2) and 10.44 eV for Sc on O (+, spin 1). Where a defect costs more at a greater charge, by these energies it never takes that charge with the Fermi level in the gap. For a lower form of Sc on O (5+) there is only a rough estimate from PBEsol, by which it would pin the Fermi level later. Interstitial Sc (3+) has 1 O at 2.11 Å and 5 Cl at 2.46 to 2.54 Å.", "n-type limit: −0.31 eV, counted from the conduction-band bottom into the gap, and so inside the band. Only with the Fermi level there would the Sc vacancy (3−) and interstitial Cl (−) cost nothing. In a gap this wide, the error in that edge leaves it open whether n-type doping is hindered. This is in the growth that favours n-type doping most, with chemical potentials, counted from the elements at 0 K, of −0.05 eV for Sc, −6.49 eV for O and −3.44 eV for Cl, in equilibrium with solid Sc₂O₃ from the Materials Project and solid Sc₂Cl₃ from our own calculations. The limit depends on how stable solid Sc₂Cl₃ really is, for which only a predicted structure was used.", "In that growth, with the Fermi level at the conduction-band bottom, the formation energies, in the order in which the acceptors would pin it, are 0.94 eV for the Sc vacancy (3−), 0.31 eV for interstitial Cl (−), 0.46 eV for O on Cl (−), 1.40 eV for Sc on O (2−, spin 1/2), 1.50 eV for interstitial O (2−), 2.92 eV for Sc on O (3−), 2.11 eV for Sc on Cl (2−, spin 1), 5.34 eV for O on Sc (5−), 4.40 eV for Sc on Cl (4−), 1.66 eV for Sc on Cl (−, spin 1/2), 1.73 eV for Sc on O (−, spin 1), 7.06 eV for O on Sc (4−, spin 1/2), 5.91 eV for Cl on Sc (3−, spin 1/2), 4.71 eV for the Sc vacancy (2−, spin 1/2), 8.26 eV for O on Sc (3−), 7.25 eV for Cl on Sc (2−), 4.16 eV for interstitial O (−, spin 1/2), 11.90 eV for O on Sc (2−, spin 1/2), 11.76 eV for Cl on Sc (−, spin 1/2) and 15.43 eV for O on Sc (−). Where a defect costs more at a greater charge, by these energies it never takes that charge with the Fermi level in the gap. For Cl on Sc (4−) there is only a rough estimate from PBEsol, by which it would pin the Fermi level later. Around the Sc vacancy (3−), its 4 nearest O (at first 2.07 to 2.14 Å away) move by 0.1 to 0.4 Å outwards, and its 2 nearest Cl (at first 2.50 Å away) move about 0.05 Å outwards.", "HSE06 often falls short in a gap this wide. DD-RSH-CAM, a hybrid whose exact exchange follows the crystal's screening in r²SCAN, puts the band edges 7.8 eV apart, by our DFT code and without spin–orbit coupling. In oxides that is often 0.5 eV or more too wide. With its edges in place of HSE06's, the same defects would give a p-type limit of 1.79 eV and an n-type limit of 0.60 eV. In our tests on four oxides and nitrides, published n-type limits lay within about 0.2 eV of DD-RSH-CAM's, and three p-type ones between the two hybrids'.", "Interstitial Cl (2+), O on Sc (4+) and Cl on Sc (3+) are left out, since each doesn't hold that charge here, and takes electrons from the valence band or from distant atoms. The Cl vacancy (−) and Sc on Cl (3−) are left out, since each doesn't hold that charge here, and gives electrons to the conduction band or to distant atoms. Whether a defect holds a charge was tested only in PBEsol or r²SCAN, so a state that is left out might be held with the Fermi level between r²SCAN's band edge and HSE06's. The n-type limit lies beyond r²SCAN's own band edge, so such a state could pin the Fermi level sooner. A hole or an electron in a wide orbital that is made of a band's own states is taken to move with that band's edge from r²SCAN to HSE06. The formation energies above include that change, which is 0.63 eV for Sc on Cl (2−, spin 1) and 2.53 eV for Sc on Cl (4−).", "A self-trapped electron in the perfect crystal, which isn't counted here, costs nothing with the Fermi level 0.48 eV below the conduction-band bottom, so by this method it pins the Fermi level there first.", "A separate study of the O vacancy found a state at a charge of −2 that isn't counted here. In the same growth it would put the n-type limit at 0.18 eV, so the one that is given may be too hopeful.", "The remaining notes are on the crystal's structure and ground state.", "The crystal lies 18 meV per atom above another structure of this formula, one built by analogy with a form of YOCl, in space group R-3m."]}, "run_times": {"this_property": ["Our DFT code, r²SCAN single point, 2 runs (6 atoms): 5 s (80 k-points) and 8 s (336 k-points) on 4 vCPUs (AMD EPYC).", "Our DFT code, r²SCAN single point with band energies, 2 runs (6 atoms, 80 k-points): 5 s (bands at 4 k-points) and 9 s (bands at 127 k-points) on 4 vCPUs (AMD EPYC).", "Our DFT code, HSE06 single point with band energies (6 atoms, 64 k-points, bands at 3 k-points): 24 s on 16 vCPUs (Intel Xeon).", "Our DFT code, r²SCAN single point with band energies (6 atoms, 216 k-points, bands at 4 k-points): 6 s on 4 vCPUs (Intel Xeon).", "Our DFT code, r²SCAN DFPT Γ-point phonons, permittivity and Born charges with their ground state (6 atoms, 80 k-points, further k-points of its own for the field's response): 29 s on 4 vCPUs (Intel Xeon).", "pydefect, finite-size charge corrections, 136 runs: 1 to 3 s each on 4 vCPUs, summing to 4.7 min.", "Our DFT code, r²SCAN DFPT permittivity and Born charges with their ground state (6 atoms, 80 k-points, further k-points of its own for the field's response): 16 s on 4 vCPUs (AMD EPYC).", "Our DFT code, RPA@r²SCAN dielectric matrix at one q-point with its ground state (6 atoms, 4 k-points, 991 empty bands, 150 eV screening cutoff): 10 s on 16 vCPUs (Intel Xeon).", "Our DFT code, DD-RSH-CAM single point (6 atoms, 64 k-points): 25 s on 16 vCPUs (Intel Xeon).", "Our DFT code, DD-RSH-CAM's screened stand-in single point with band energies (6 atoms, 64 k-points, bands at 3 k-points): 52 s on 16 vCPUs (AMD EPYC).", "Its runs, timed or not, include those on the perfect crystal, and any on an element, but not those behind its hull of competing phases."]}}